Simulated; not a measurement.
{"formula": "La3AlSe6", "space_group": "Cmc2_1", "property": "large polarons", "method": {"name": "r²SCAN+rVV10, by Fröhlich's model and Feynman's solution of it, from the band masses, the Born charges and the vibrations at Γ, with the response to a field in r²SCAN", "program": "dft", "known_error": "In our tests on six simple semiconductors and halides, the electrons' coupling lay within 20% of the value that follows from measurements in five (listed by Devreese, arXiv:cond-mat/0004497) and was half of it in CuCl (whose measured phonon we took from memory), and holes, edges of d or f bands and compounds of Pb, Bi or Po weren't tested."}, "notes": ["Spin–orbit coupling is left out. Where an edge is made of the levels of Se, other than s levels, it can change that carrier's mass severalfold, and the other values change with the mass.", "Masses are in electron masses, at the polar phonons' energy from each band edge, and α is the Fröhlich coupling. The model leaves out short-range forces, which can trap a carrier whatever its α.", "Here k is in the reciprocal vectors of the cell that is given.", "The remaining notes are on the crystal's structure and ground state.", "The gap in r²SCAN+rVV10 is typically 20 to 30% too narrow, by our tests."], "values": {"electron_frohlich_coupling": 2.07, "electron_polaron_binding_meV": 56, "electron_polaron_mass_m_e": 1.7, "hole_frohlich_coupling": 2.36, "hole_polaron_binding_meV": 63, "hole_polaron_mass_m_e": 2.3, "mean_longitudinal_polar_phonon_meV": 26}, "structure": {"cell": {"a": 11.627, "b": 14.387, "c": 6.975}, "sites": [["La", "4a", 0, 0.1023, 0], ["La", "8b", 0.1838, 0.3998, 0.0842], ["Al", "4a", 0, 0.3016, 0.6285], ["Se", "4a", 0, 0.2821, 0.2888], ["Se", "4a", 0, 0.4577, 0.7604], ["Se", "8b", 0.1613, 0.0272, 0.2925], ["Se", "8b", 0.163, 0.2379, 0.79]], "relaxed_in": "r²SCAN+rVV10", "starting_structure": "a calculated one from the Alexandria database"}, "ground_state": {"method": "r²SCAN+rVV10", "program": "dft", "energy_above_hull_meV_per_atom": 24, "magnetic_order": "none"}, "notes_on_the_results": {"notes": ["ε∞ is 6.31 and ε₀ is 13.0, and 1/ε∞ − 1/ε₀, as a mean over directions, is 0.0815. The longitudinal polar modes that screen most lie between 19 and 45 meV.", "Electrons, at the zone-boundary point k = (0, 1, 0): the conductivity mass is 0.92, and α uses ⟨√m⟩² = 1.2. Summed over the polar modes, α is 2.07, and with a mean phonon of 26 meV the length √(ħ/2mω) is 11.0 Å. The polaron is bound by 55.6 meV, and its mass is 1.7. With the band's anisotropy, the coupling is taken to add to the polaron's mass as α = 2.90 would in a round band. By direction and band, the masses run from about 0.39 to 4.9 or more, so one mass stands for them only roughly.", "Holes, at the zone-boundary point k = (0, 1, 0): the conductivity mass is 1.1, and α uses ⟨√m⟩² = 1.5. Summed over the polar modes, α is 2.36, and with a mean phonon of 26 meV the length √(ħ/2mω) is 9.8 Å. The polaron is bound by 62.9 meV, and its mass is 2.3. With the band's anisotropy, the coupling is taken to add to the polaron's mass as α = 3.20 would in a round band. By direction and band, the masses run from about 0.48 to 3.8 or more, so one mass stands for them only roughly."]}, "run_times": {"this_property": ["r²SCAN+rVV10 finite-difference Γ-point phonons with their ground state (20 atoms, 32 k-points): 9.8 min on 16 vCPUs (Intel Xeon).", "r²SCAN DFPT permittivity and Born charges with their ground state (20 atoms, 32 k-points, further k-points of its own for the field's response): 35 s on 16 vCPUs (Intel Xeon).", "r²SCAN+rVV10 single point with band energies (20 atoms, 16 k-points, bands at 56 k-points): 37 s on 16 vCPUs (Intel Xeon).", "Together these used 2.9 vCPU-hours."]}}